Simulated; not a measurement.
{"formula": "Fe3CuSb12", "space_group": "R-3", "property": "orbital make-up of the electronic states", "method": {"name": "r²SCAN, with Löwdin's projections of the states", "program": "our DFT code", "known_error": "In our tests on 61 crystals, our DFT code and VASP agreed within 0.05 eV on a centre and 1 point on a share nine times in ten, but another choice of orbitals often changes a share by 10 to 60% of itself, and typically moves a centre by 0.1 eV, or by 0.3 for an early metal's d and 0.7 for a metal's p."}, "notes": ["Our DFT code projects the states on free atoms' orbitals, made orthogonal by Löwdin's method, and our own script averages over energy, so counts and shares are approximate.", "A shell's centre is the mean energy of the middle 80% of its filled states, over all its element's atoms, and its marks are the means around their 10% and 90% points. Its count includes its share of the bonds, so a formally empty shell has one too.", "Energies are from the Fermi level, and states are counted down to −12 eV, or −17 for Sb 5s and Sb 5p. A shell may have gaps between its marks, so its centre is a mean and needn't be a level. Weight in a distant band can pull a mark far out, and the centre too.", "Densities of states are of both spins, and are converged to about 5%, except beside narrow peaks and in dips. Those at the Fermi level are averaged over about 0.1 eV, so beside a steep edge they take in its tail.", "The rest of the states lies in shells that aren't named, such as most elements' outer s, or in no orbital, as between the atoms. Most metals' empty p shells aren't projected on, so their neighbours' counts and shares take in part of that weight.", "These states are calculated without spin–orbit coupling, which would split Sb 5p.", "The remaining notes are on the crystal's structure and ground state.", "r²SCAN puts the magnetic metals Cr, Fe and Co too low in energy beside many of their compounds, so one that has been made can seem unstable, most of all where that element is among its competing phases.", "r²SCAN can give a metal moments that are too large, or that the real one lacks, and can choose the wrong order."], "caution": "The crystal's structure or ground state is in some doubt; see the notes after the results.", "structure": {"cell": {"a": 12.949, "c": 7.948}, "sites": [["Fe", "9d", 0.5, 0, 0.5], ["Cu", "3b", 0, 0, 0.5], ["Sb", "18f", 0.0075, 0.1778, 0.326], ["Sb", "18f", 0.0574, 0.783, 0.1145]], "relaxed_in": "r²SCAN", "starting_structure": "a calculated one, made by putting other elements into a structure from the Materials Project or the Crystallography Open Database and relaxing it with the learned potential PET-OMat"}, "values": {"filled_shells": {"Fe 3d": {"electrons_per_atom": 7.1, "centre_eV": -1.48, "lower_mark_eV": -3.4, "upper_mark_eV": -0.4}, "Cu 3d": {"electrons_per_atom": 9.6, "centre_eV": -3.87, "lower_mark_eV": -4.6, "upper_mark_eV": -3.1}, "Sb 5s": {"electrons_per_atom": 1.7, "centre_eV": -9.21, "lower_mark_eV": -11.6, "upper_mark_eV": -4.8}, "Sb 5p": {"electrons_per_atom": 3.3, "centre_eV": -3.0, "lower_mark_eV": -7.2, "upper_mark_eV": -0.8}}, "states_at_the_fermi_level_per_eV_per_atom": 0.016, "mean_states_per_eV_per_atom_in_ranges_from_the_fermi_level": {"−1.5 to 0 eV": 0.91, "−0.3 to 0 eV": 0.37, "0 to 0.3 eV": 0.12, "0 to 1.5 eV": 0.38}, "shares_at_the_fermi_level_percent": {"Fe 3d": 49, "Sb 5p": 39, "Sb 5s": 5, "Cu 3d": 2, "the rest": 4}, "states_at_the_fermi_level_per_eV_per_atom_of_its_element": {"Fe 3d": 0.042, "Cu 3d": 0.005, "Sb 5s": 0.001, "Sb 5p": 0.008}}, "ground_state": {"method": "r²SCAN", "program": "our DFT code", "energy_above_hull_meV_per_atom": 47, "magnetic_order": "antiferromagnetic"}, "notes_on_the_results": {"notes": ["Within 1.5 eV of the Fermi level the density of states, per eV and atom and averaged over about 0.1 eV, is highest (1.21) at −0.90 eV. Within 1.5 eV of the Fermi level it is lowest (0.016) at the Fermi level.", "The remaining notes are on the crystal's structure and ground state.", "In its magnetic order, a distortion strains the crystal by up to 0.5% and shifts atoms by up to 0.05 Å, which is averaged out in the structure that is given.", "The ground state's bands, in r²SCAN, touch or overlap only slightly, and that functional can close a real gap."]}, "run_times": {"this_property": ["Our DFT code, r²SCAN single point with density of states (32 atoms, 48 k-points, 405-point k-mesh for the density of states, spin-polarised): 9.5 min on 16 vCPUs (AMD EPYC)."]}}